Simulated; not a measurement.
{"formula": "Sr2Ga3Si", "space_group": "Fmmm", "property": "a calculation that gave no result", "of": {"calculation": "a search for hops in a learned potential", "settings": {"ion": "Ga", "by": "vacancy"}}, "method": {"name": "a search for hops in a learned potential, for the crystal as relaxed in r²SCAN", "program": "UPET 0.3.1, and the DFT code"}, "structure": {"cell": {"a": 8.498, "b": 9.508, "c": 14.72}, "sites": [["Sr", "8f", 0.25, 0.25, 0.25], ["Sr", "8h", 0, 0.2465, 0], ["Ga", "8i", 0, 0, 0.3326], ["Ga", "16n", 0.249, 0, 0.0839], ["Si", "8i", 0, 0, 0.1671]], "relaxed_in": "r²SCAN", "starting_structure": "a calculated one from the Open Quantum Materials Database"}, "ground_state": {"method": "r²SCAN", "program": "dft", "energy_above_hull_meV_per_atom": 0, "magnetic_order": "none"}, "notes_on_the_results": {"notes": ["No barrier is given for Ga by vacancies, since the lowest path that was found between Ga's own sites needs a hop of 4.23 Å, while Si's lie 2.44 Å from them, so that a cycle of jumps through those, which isn't tried, may be lower. So DFT had no sound path to calculate. The search ran in the learned potential PET-MAD, in a supercell of 96 atoms that repeats every 12.8 Å, with the crystal's lattice held. The vacancy and its saddles were then relaxed again in a cell of 288 atoms (19.0 Å), whose energies are given. The vacancy is lowest at Ga2. It is 0.04 eV higher at Ga1. Energies are counted from the vacancy's lowest form. The vacancy's lowest hops are one from Ga2 to Ga1, of 2.46 Å in the ac plane, with its saddle at 0.74 eV; one from Ga2 to Ga2, of 2.47 Å along c, at 0.76 eV; one from Ga2 to Ga1, of 4.23 Å along ⟨101⟩, at 3.01 eV; one from Ga2 to Ga2, of 4.23 Å along a, at 3.16 eV; one from Ga2 to Ga2, of 4.75 Å along b, at 3.19 eV. Of 13 candidate hops, all were followed to a saddle. As the potential relaxes them, without DFT, the hops that it followed to a saddle cross the crystal in the ac plane at 3.01 eV, which fails a check and may be far off. That figure doesn't count as a value. Every barrier, place, length and energy here, but the perfect crystal's, comes from structures that the learned potential relaxed and DFT didn't. Within one search, any second potential only recalculates the energies, with no atom moved, and its figures aren't given here."]}, "run_times": {"this_calculation": ["The learned potential PET-MAD, relaxations and nudged elastic bands for a vacancy's hops, then single points of the smaller cell in PET-OMat (95 atoms, at least 13 paths, minima and saddles relaxed again with 287 atoms): 6.3 min on 16 vCPUs (Intel Xeon)."]}}